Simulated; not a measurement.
{"formula": "BaY2ZnO5", "space_group": "Pnma", "property": "lattice thermal conductivity", "of": {"temperature_K": 600}, "method": {"name": "the phonons' Boltzmann equation with three-phonon, four-phonon and isotope scattering, and wave-like tunnelling between branches, on forces from r²SCAN", "program": "The DFT code, phono3py 4.13 and FourPhonon 1.3, with our own scripts for the force constants", "known_error": "In our test of r²SCAN near 300 K on 7 crystals with such strongly damped phonons, it was typically a factor of 1.4 from the measured value, and mostly too low."}, "notes": ["The conductivity is a mean over directions, for the perfect lattice as it is at 0 K, whether or not that survives to this temperature.", "The force constants were fitted to the forces in 40 randomly displaced supercells, with Born charges found by perturbation theory with r²SCAN.", "The strongest bonds set the cubic forces' share, which says little of a loosely held atom.", "The carriers' medians are weighted by the heat that each mode carries, and that of the free path needn't be the product of the other two. These medians follow whichever modes still carry the heat, so more scattering can raise them.", "Branches are counted from the lowest at each wavevector.", "The phonons' mesh has 147 wavevectors, and a listed mode's share of the heat is that of all its equivalent wavevectors together. The modes nearest Γ also stand for the longer waves that the mesh misses, so their shares, and those of the lowest frequencies, depend on the mesh.", "Tunnelling between branches is in the conductivity, and is left out of the shares of the heat and of the medians.", "The grains' walls are taken to scatter every phonon. The values by axis within one grain have the bulk crystal's tunnelling.", "An element's sites are numbered in the order in which the structure lists them.", "Wavevectors q are in the reciprocal axes of the conventional cell.", "The remaining notes are on the crystal's structure and ground state.", "The gap in r²SCAN is typically 20 to 30% too narrow, by our tests."], "caution": "Some of these results are doubtful; see the notes after them.", "structure": {"cell": {"a": 12.328, "b": 5.71, "c": 7.073}, "sites": [["Ba", "4c", 0.1004, 0.25, 0.0769], ["Y", "4c", 0.2079, 0.25, 0.6198], ["Y", "4c", 0.4255, 0.25, 0.8994], ["Zn", "4c", 0.3497, 0.25, 0.3087], ["O", "4c", 0.3993, 0.25, 0.5738], ["O", "8d", 0.0657, 0.5029, 0.6659], ["O", "8d", 0.2249, 0.4984, 0.358]], "relaxed_in": "r²SCAN", "starting_structure": "a measured one from the Crystallography Open Database"}, "values": {"conductivity_W_per_m_K": 2.0, "conductivity_by_axis_W_per_m_K": {"a": 1.8, "b": 2.3, "c": 1.9}, "isotopically_pure_conductivity_W_per_m_K": 2.0, "conductivity_in_100_nm_grains_W_per_m_K": 1.8, "conductivity_by_axis_within_one_100_nm_grain_W_per_m_K": {"a": 1.7, "b": 2.1, "c": 1.6}, "frequency_below_which_heat_is_carried_in_100_nm_grains_cm-1": {"50%": 62, "90%": 282}, "percent_of_heat_by_the_lowest_three_branches_in_100_nm_grains": 55, "lattice_thermal_diffusivity_mm2_per_s": 0.71, "isochoric_heat_capacity_MJ_per_m3_K": 2.86, "heat_carriers": {"median_free_path_nm": 15, "median_speed_km_per_s": 2.8, "median_lifetime_ps": 4.2, "percent_of_heat_capacity_that_carries_half_the_heat": 0.45}, "frequency_below_which_heat_is_carried_cm-1": {"50%": 56, "90%": 247}, "percent_of_heat_by_frequency_cm-1": {"0 to 50": 40, "50 to 100": 35, "100 to 150": 9, "150 to 200": 4, "200 to 250": 3, "250 to 300": 2, "300 to 350": 2, "350 to 400": 2, "over 400": 3}, "percent_of_heat_by_branch": {"1": 20, "2": 26, "3": 15, "4": 5, "5": 5, "6": 0, "7 to 108": 28}, "modes_that_carry_the_most_heat": [{"branch": 3, "at": "q = (0, 0, 1/7)", "equivalent_wavevectors": 2, "frequency_cm-1": 40, "speed_km_per_s": 5.7, "lifetime_ps": 13, "percent_of_heat": 5.5}, {"branch": 3, "at": "q = (0, 1/7, 0)", "equivalent_wavevectors": 2, "frequency_cm-1": 56, "speed_km_per_s": 6.2, "lifetime_ps": 6.3, "percent_of_heat": 4.4}, {"branch": 2, "at": "q = (0, 0, 1/7)", "equivalent_wavevectors": 2, "frequency_cm-1": 25, "speed_km_per_s": 3.6, "lifetime_ps": 26, "percent_of_heat": 4.3}, {"branch": 3, "at": "q = (0, 1/7, 1/7)", "equivalent_wavevectors": 4, "frequency_cm-1": 63, "speed_km_per_s": 5.1, "lifetime_ps": 4.1, "percent_of_heat": 3.1}, {"branch": 2, "at": "q = (1/3, 0, 1/7)", "equivalent_wavevectors": 4, "frequency_cm-1": 37, "speed_km_per_s": 3.1, "lifetime_ps": 9.7, "percent_of_heat": 3.0}, {"branch": 1, "at": "q = (1/3, 1/7, 1/7)", "equivalent_wavevectors": 8, "frequency_cm-1": 43, "speed_km_per_s": 2.9, "lifetime_ps": 6.4, "percent_of_heat": 2.9}, {"branch": 2, "at": "q = (0, 1/7, 1/7)", "equivalent_wavevectors": 4, "frequency_cm-1": 38, "speed_km_per_s": 3.4, "lifetime_ps": 8.5, "percent_of_heat": 2.8}, {"branch": 2, "at": "q = (1/3, 1/7, 1/7)", "equivalent_wavevectors": 8, "frequency_cm-1": 52, "speed_km_per_s": 3.1, "lifetime_ps": 4.9, "percent_of_heat": 2.6}], "heat_capacity_weighted_anharmonic_linewidth_percent_of_frequency": 6.8, "cubic_forces_at_classical_thermal_displacements_percent_of_harmonic": 21, "four_phonon_percent_of_heat_carrying_phonons_scattering": 15, "tunnelling_percent_of_conductivity": 40}, "ground_state": {"method": "r²SCAN", "program": "dft", "energy_above_hull_meV_per_atom": 1, "magnetic_order": "none"}, "notes_on_the_results": {"notes": ["The conductivity would be 12% higher without four-phonon scattering, and unchanged in the relaxation-time approximation.", "Our own correction for the longest sound waves, which phono3py's mesh samples poorly, gives 11% of the conductivity.", "Tunnelling isn't calculated again for the mean values without four-phonon scattering, with one isotope of each element and in grains, but is held at 0.82 W/(m K).", "By the fitted force constants, the lowest optical mode at Γ is 59 cm⁻¹, moving the atoms mostly along b, with 34% of its kinetic energy on Y (29% on Y1), 29% on Ba, 26% on O (19% on O3) and 12% on Zn; and the lowest mode of the waves that double the cell, at q = (1/2, 0, 0), is 33 cm⁻¹, moving the atoms mostly along b, with 38% of its kinetic energy on Y (21% on Y1 and 18% on Y2), 30% on Ba, 18% on O and 14% on Zn. Under 40 cm⁻¹ the fit can be off by tens of cm⁻¹, and can hide a weak instability.", "At 600 K its phonons are strongly damped. Heat then also shifts their frequencies, which is left out, and can change the value by a third or more.", "A separate calculation of its harmonic spectrum, by frozen waves, found no imaginary mode at its own wavevectors."]}, "run_times": {"this_property": ["Drawing of randomly displaced supercells: 2 s on 4 vCPUs (Intel Xeon).", "r²SCAN single point, 44 runs: from 12 s (108 atoms, 2 k-points) to 86 s (180 atoms, 6 k-points) on 16 vCPUs (AMD EPYC), summing to 20 min.", "r²SCAN DFPT permittivity and Born charges with their ground state (36 atoms, 24 k-points, further k-points of its own for the field's response): 46 s on 16 vCPUs (AMD EPYC).", "phono3py and FourPhonon, phonon Boltzmann transport with three-phonon scattering and randomly sampled four-phonon processes, after a fit of force constants to given forces (36 atoms, 147 three-phonon q-points): 8.0 min on 16 vCPUs (AMD EPYC).", "Together these used 7.6 vCPU-hours."]}}